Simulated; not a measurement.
{"formula": "K2Ni2CrSe4", "space_group": "C2/m", "property": "band gap", "method": {"name": "HSE06, without phonons or spin–orbit coupling", "program": "dft", "known_error": "In our tests HSE06 left no gap in two magnets that are measured to have one of about 1 eV or more."}, "notes": ["The calculation keeps the crystal's symmetry, so it could miss a gap that needs orbitals or charges to order, or atoms to pair.", "The remaining notes are on the crystal's structure and ground state.", "r²SCAN can give a metal moments that are too large, or that the real one lacks, and can choose the wrong order."], "structure": {"cell": {"a": 14.701, "b": 3.79, "c": 7.677, "beta": 110.58}, "sites": [["K", "4i", 0.1287, 0, 0.5542], ["Ni", "4i", 0.3072, 0, 0.0105], ["Cr", "2a", 0, 0, 0], ["Se", "4i", 0.1903, 0, 0.1781], ["Se", "4i", 0.4764, 0, 0.2076]], "relaxed_in": "r²SCAN", "starting_structure": "a calculated one from the Alexandria database"}, "values": {"band_gap_eV": 0.0}, "ground_state": {"method": "r²SCAN", "program": "dft", "energy_above_hull_meV_per_atom": 43, "band_gap_eV": 0.0, "magnetic_order": "antiferromagnetic"}, "run_times": {"this_property": ["HSE06 single point with band energies, 2 runs (18 atoms, 48 k-points, bands at 9 k-points, spin-polarised): 3.1 to 6.2 min each on 32 vCPUs (Intel Xeon).", "PBEsol+U single point, 6 runs (18 atoms, 12 k-points, spin-polarised): 21 to 31 s each on 4 vCPUs (Intel Xeon), summing to 2.6 min.", "PBEsol+U search for the lowest filling of the orbitals (18 atoms, 12 k-points, spin-polarised, light settings): 2.3 min on 4 vCPUs (Intel Xeon).", "Together these used 5.3 vCPU-hours."]}}